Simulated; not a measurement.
{"material": "RhO₂ on InP(001)", "family": "metallic compounds on III–V and II–VI semiconductors", "design": {"semiconductor": "InP", "face": "(001)", "contact": "RhO2"}, "name": "RhO₂ on InP(001)", "semiconductor": "InP", "semiconductor_face": "(001)", "contact": "RhO2", "contact_structure": "relaxed from COD 1538934", "contact_space_group": "P4_2/mnm", "spin": "none, so any magnetic order is left out", "terminating_element": null, "segregated_element": null, "method": "Periodic cells of alternating semiconductor and contact, each with two interfaces and its own orientation of the contact, which takes the strain. The learned potential PET-MAD chose each cell's endings and arrangement. Our DFT code then relaxed all but the semiconductor's middle in r²SCAN (PAW, 480 eV). A barrier joins r²SCAN's Fermi level to the bulk's HSE06 band edges through the electrostatic potential in that middle, with spin–orbit coupling in the valence edge. It and the interface energy are means of the cell's two interfaces. The interface energy is against the bulk semiconductor and the strained contact, whose strain energy is the learned potential's, at the chemical potentials given, which are in the middle of any range that is left free, and against the pure element for any added atoms. That with no reservoir has each cell at the potentials that favour it least, of those that the two crystals allow. A relaxation has settled once its forces are under 0.12 eV/Å and the next step promises under 0.03 eV, or once they are under 0.35 eV/Å and two steps have gained under 0.03 eV.", "check_against_measurements": {"summary": "This method failed its comparison with measurements on such contacts. Against 47 published barriers of cleanly laid contacts on III–V crystals, nearly all pure metals and two on an antimony-covered face, it was 0.30 eV off (root mean square), and 0.19 eV too low on average. The difference between two contacts on one crystal was 0.22 eV off, which is worse than the 0.17 eV of predicting none, though the difference between two semiconductors under one metal did beat that. These compounds, the ordered alloys and interface energies are unchecked. So these values are this method's, and aren't known to be a real contact's.", "properties": {}}, "notes": ["every interface is clean and at 0 K; the search lets the outer 3 to 4 Å of each crystal mix, which for a reactive metal can take up most or all of the contact, as that may be only 11 Å thick", "the search is short and can miss the lowest arrangement, and the barriers have no image lowering or band bending", "the k-mesh is shifted to leave out the zone's centre, so states at a band's very edge aren't sampled; a negative barrier means that the Fermi level lies in the band, and its size is rough", "VASP supplied the band edges' small steps from the k-mesh to the true extrema, and the spin–orbit shift"], "caution": "Some of these results are doubtful; see the notes after them.", "electron_barrier_eV": -0.03, "hole_barrier_eV": 1.37, "hse06_band_gap_eV": 1.34, "interface_energy_J_per_m2": -3.59, "interface_energy_with_no_reservoir_J_per_m2": -2.33, "values_are": "means over the cells", "cells_without_a_result": 0, "barrier_standard_error_eV": 0.81, "barrier_standard_error_is": "from the difference between a cell's two interfaces", "chemical_potentials_against_the_elements_eV": {"In": -0.38, "P": -0.38, "Rh": -1.43, "O": -0.71}, "cells": [{"contact_face": "(100)", "contact_strains_percent": [-1.3, -4.4], "area_angstrom2": 52.3, "formula": "In25O51P26Rh20", "electron_barrier_eV": -0.03, "hole_barrier_eV": 1.37, "interface_energy_J_per_m2": -3.59, "rough_electron_barriers_at_the_semiconductors_upper_and_lower_faces_from_the_field_in_its_middle_eV": [0.77, -0.84], "k_mesh": [6, 4, 1], "largest_force_eV_per_angstrom": 0.087, "relaxation_settled": true, "thickest_mixed_layer_angstrom": 2.2, "contact_atoms": 71, "contact_atoms_over_3.6_angstrom_from_the_semiconductors": 35, "structure_from_the_learned_potential": {"lattice_angstrom": [[4.174, 4.174, 0.0], [-8.349, 4.174, 0.0], [-2.182, -1.396, 38.126]], "species": ["O", "O", "O", "O", "O", "O", "O", "O", "Rh", "Rh", "Rh", "Rh", "O", "O", "O", "O", "O", "P", "O", "P", "P", "O", "O", "O", "O", "In", "In", "In", "P", "P", "P", "In", "In", "In", "P", "P", "P", "In", "In", "In", "P", "P", "P", "In", "In", "In", "P", "P", "P", "In", "In", "In", "P", "P", "P", "In", "In", "In", "P", "P", "P", "In", "In", "In", "P", "P", "P", "In", "In", "O", "O", "In", "P", "O", "P", "O", "O", "O", "O", "In", "O", "O", "Rh", "Rh", "Rh", "Rh", "O", "O", "O", "O", "O", "O", "O", "O", "Rh", "Rh", "Rh", "Rh", "O", "O", "O", "O", "O", "O", "O", "O", "Rh", "Rh", "Rh", "Rh", "O", "O", "O", "O", "O", "O", "O", "O", "Rh", "Rh", "Rh", "Rh"], "cartesian_positions_angstrom": [[-2.131, 1.914, -16.312], [-3.232, 7.188, -16.236], [-5.35, 5.105, -16.21], [-0.072, 3.994, -16.295], [2.466, 3.503, -15.455], [-4.728, 2.434, -15.447], [-2.633, 4.505, -15.364], [0.452, 1.361, -15.371], [-2.317, 6.38, -14.766], [-1.375, 1.081, -14.763], [-4.493, 4.201, -14.769], [0.716, 3.166, -14.734], [-4.124, 6.351, -13.639], [1.015, 4.987, -13.624], [-0.892, 2.648, -13.391], [-3.779, 3.253, -13.107], [-1.402, 5.542, -13.071], [0.06, 5.964, -12.893], [3.606, 4.442, -12.72], [-3.948, 7.223, -12.415], [-0.477, 1.852, -12.135], [-6.71, 3.492, -12.062], [0.977, 2.162, -11.817], [0.215, 5.771, -11.3], [-4.489, 6.534, -11.158], [-1.852, 6.237, -10.577], [-2.141, 2.031, -10.239], [-6.226, 6.208, -10.048], [-2.123, 4.211, -9.003], [-6.221, 4.036, -8.854], [2.066, 4.184, -8.761], [-4.157, 4.186, -7.378], [4.204, 4.152, -7.346], [-0.07, 4.19, -7.377], [-4.168, 6.244, -5.914], [-0.006, 2.093, -5.945], [-4.173, 2.097, -5.935], [-2.087, 2.087, -4.428], [-2.087, 6.262, -4.428], [-6.262, 6.262, -4.428], [-2.087, 4.174, -2.952], [-6.262, 4.174, -2.952], [2.087, 4.174, -2.952], [4.174, 4.174, -1.476], [0.0, 4.174, -1.476], [-4.174, 4.174, -1.476], [0.0, 2.087, 0.0], [-4.174, 2.087, 0.0], [-4.174, 6.262, 0.0], [-2.087, 6.262, 1.476], [2.087, 2.087, 1.476], [-2.087, 2.087, 1.476], [-6.262, 4.174, 2.952], [2.087, 4.174, 2.952], [-2.087, 4.174, 2.952], [0.0, 4.174, 4.428], [-4.174, 4.174, 4.428], [0.0, 0.0, 4.428], [-4.136, 2.08, 5.885], [-4.185, 6.266, 5.913], [0.006, 2.089, 5.9], [2.076, 2.015, 7.412], [-2.071, 2.012, 7.386], [-2.045, 6.41, 7.335], [-2.068, 4.19, 8.668], [-6.598, 4.194, 8.882], [1.941, 4.145, 8.998], [-4.301, 4.309, 9.736], [-0.254, 3.854, 10.339], [-4.335, 2.413, 10.736], [0.23, 1.957, 11.093], [3.022, 4.591, 11.221], [-3.782, 5.975, 11.75], [-3.5, 7.507, 12.02], [-3.925, 2.164, 12.192], [-5.242, 5.639, 12.332], [-2.426, 2.468, 12.349], [-0.09, 4.809, 12.346], [-2.868, 5.265, 12.873], [1.111, 1.645, 13.002], [-4.799, 3.02, 13.139], [2.457, 4.218, 13.21], [-2.492, 6.941, 14.051], [-4.507, 4.85, 14.126], [0.6, 3.884, 14.116], [-1.395, 1.865, 14.123], [-6.38, 4.62, 14.731], [-4.276, 6.672, 14.766], [0.926, 5.739, 14.782], [-1.192, 3.658, 14.794], [-0.582, 0.991, 15.641], [1.46, 3.05, 15.646], [-1.69, 6.231, 15.68], [-3.756, 4.119, 15.728], [1.17, 1.279, 16.445], [-1.959, 4.421, 16.422], [3.267, 3.356, 16.396], [-4.036, 2.32, 16.409], [-2.253, 2.624, 17.176], [-5.386, 5.756, 17.182], [-0.167, 4.713, 17.168], [-3.31, 7.84, 17.185], [0.356, 2.099, 18.008], [-2.781, 5.24, 18.013], [2.433, 4.196, 17.976], [-4.874, 3.149, 18.005], [-1.438, 1.796, 18.747], [-4.565, 4.932, 18.762], [0.656, 3.891, 18.743], [-2.481, 7.021, 18.758], [-1.125, 3.574, 19.499], [-4.263, 6.714, 19.516], [0.951, 5.678, 19.512], [-6.344, 4.624, 19.525], [-0.614, 0.964, 20.314], [-3.748, 4.12, 20.35], [1.479, 3.059, 20.314], [-1.66, 6.205, 20.337], [1.161, 1.281, 21.085], [-1.934, 4.4, 21.073], [3.253, 3.365, 21.084], [-4.054, 2.337, 21.127]]}, "structure_relaxed_in_r2scan": {"lattice_angstrom": [[4.174, 4.174, 0.0], [-8.349, 4.174, 0.0], [-2.166, -1.401, 38.134]], "species": ["O", "O", "O", "O", "O", "O", "O", "O", "Rh", "Rh", "Rh", "Rh", "O", "O", "O", "O", "O", "P", "O", "P", "P", "O", "O", "O", "O", "In", "In", "In", "P", "P", "P", "In", "In", "In", "P", "P", "P", "In", "In", "In", "P", "P", "P", "In", "In", "In", "P", "P", "P", "In", "In", "In", "P", "P", "P", "In", "In", "In", "P", "P", "P", "In", "In", "In", "P", "P", "P", "In", "In", "O", "O", "In", "P", "O", "P", "O", "O", "O", "O", "In", "O", "O", "Rh", "Rh", "Rh", "Rh", "O", "O", "O", "O", "O", "O", "O", "O", "Rh", "Rh", "Rh", "Rh", "O", "O", "O", "O", "O", "O", "O", "O", "Rh", "Rh", "Rh", "Rh", "O", "O", "O", "O", "O", "O", "O", "O", "Rh", "Rh", "Rh", "Rh"], "cartesian_positions_angstrom": [[-2.13, 1.904, -16.326], [-3.246, 7.19, -16.247], [-5.367, 5.122, -16.216], [-0.064, 3.986, -16.317], [2.491, 3.475, -15.459], [-4.726, 2.414, -15.447], [-2.592, 4.454, -15.329], [0.472, 1.334, -15.371], [-2.336, 6.377, -14.768], [-1.377, 1.071, -14.766], [-4.495, 4.204, -14.795], [0.719, 3.156, -14.753], [-4.145, 6.415, -13.602], [0.977, 5.007, -13.605], [-0.932, 2.691, -13.362], [-3.792, 3.276, -13.069], [-1.421, 5.581, -12.962], [0.066, 5.986, -12.863], [3.58, 4.494, -12.694], [-3.949, 7.298, -12.404], [-0.485, 1.903, -12.138], [-6.722, 3.591, -12.042], [0.966, 2.213, -11.8], [0.24, 5.789, -11.257], [-4.452, 6.603, -11.12], [-1.872, 6.211, -10.692], [-2.125, 2.018, -10.22], [-6.204, 6.159, -10.093], [-2.122, 4.235, -9.019], [-6.22, 3.984, -8.893], [2.068, 4.136, -8.766], [-4.158, 4.182, -7.406], [4.214, 4.138, -7.361], [-0.075, 4.186, -7.391], [-4.168, 6.237, -5.913], [-0.006, 2.084, -5.942], [-4.172, 2.097, -5.934], [-2.087, 2.087, -4.428], [-2.087, 6.262, -4.428], [-6.262, 6.262, -4.428], [-2.087, 4.174, -2.952], [-6.262, 4.174, -2.952], [2.087, 4.174, -2.952], [4.174, 4.174, -1.476], [0.0, 4.174, -1.476], [-4.174, 4.174, -1.476], [0.0, 2.087, 0.0], [-4.174, 2.087, 0.0], [-4.174, 6.262, 0.0], [-2.087, 6.262, 1.476], [2.087, 2.087, 1.476], [-2.087, 2.087, 1.476], [-6.262, 4.174, 2.952], [2.087, 4.174, 2.952], [-2.087, 4.174, 2.952], [0.0, 4.174, 4.428], [-4.174, 4.174, 4.428], [0.0, 0.0, 4.428], [-4.131, 2.082, 5.866], [-4.188, 6.27, 5.901], [-0.001, 2.089, 5.897], [2.07, 2.029, 7.429], [-2.082, 2.003, 7.405], [-2.037, 6.431, 7.329], [-2.086, 4.205, 8.65], [-6.612, 4.198, 8.884], [1.899, 4.148, 8.997], [-4.311, 4.342, 9.747], [-0.298, 3.858, 10.349], [-4.326, 2.433, 10.723], [0.208, 1.954, 11.022], [2.985, 4.61, 11.225], [-3.82, 5.986, 11.741], [-3.546, 7.515, 11.955], [-3.924, 2.173, 12.182], [-5.262, 5.645, 12.338], [-2.416, 2.454, 12.323], [-0.09, 4.817, 12.334], [-2.871, 5.281, 12.805], [1.082, 1.633, 12.955], [-4.785, 3.02, 13.134], [2.447, 4.2, 13.21], [-2.488, 6.942, 14.074], [-4.51, 4.861, 14.138], [0.605, 3.871, 14.114], [-1.373, 1.845, 14.11], [-6.37, 4.616, 14.758], [-4.274, 6.686, 14.786], [0.934, 5.733, 14.777], [-1.167, 3.628, 14.829], [-0.552, 0.96, 15.616], [1.49, 3.024, 15.62], [-1.658, 6.208, 15.665], [-3.726, 4.093, 15.703], [1.183, 1.267, 16.441], [-1.956, 4.419, 16.434], [3.268, 3.357, 16.413], [-4.016, 2.306, 16.413], [-2.259, 2.634, 17.205], [-5.403, 5.775, 17.214], [-0.181, 4.726, 17.197], [-3.325, 7.854, 17.214], [0.348, 2.111, 17.987], [-2.794, 5.253, 17.976], [2.409, 4.224, 17.944], [-4.884, 3.163, 17.967], [-1.432, 1.794, 18.753], [-4.549, 4.917, 18.762], [0.659, 3.892, 18.745], [-2.461, 7.008, 18.76], [-1.097, 3.548, 19.53], [-4.226, 6.688, 19.531], [0.967, 5.665, 19.533], [-6.304, 4.588, 19.552], [-0.582, 0.937, 20.278], [-3.727, 4.104, 20.34], [1.51, 3.033, 20.278], [-1.639, 6.19, 20.33], [1.167, 1.279, 21.072], [-1.924, 4.392, 21.074], [3.264, 3.358, 21.07], [-4.049, 2.339, 21.138]]}}], "notes_on_the_results": {"notes": ["at electron barriers under 0.09 eV the Fermi level is inside r²SCAN's own conduction band, whose electrons may hold the barrier up", "in its cell the two crystals have mixed, so the interface isn't abrupt: the barrier there is that of the mixed layer found, and not of the contact's own crystal and face, and the interface energy includes the heat of that reaction, as far as this thin cell and short search let it go", "the search could add or remove atoms at the chemical potentials given, as if from a reservoir, and the interface energy includes what that gained; had the two crystals been their only source, with pure elements left over, the same cells would give −2.33 J/m², or less if those elements reacted in turn"]}, "run_times": ["structure search with the learned potential PET-MAD, 5 runs (122 to 223 atoms): 790 to 1,483 s each on 16 vCPUs (AMD EPYC).", "r²SCAN relaxation in our DFT code (122 atoms): 107 s on 16 vCPUs (AMD EPYC).", "r²SCAN single point in our DFT code (122 atoms): 1,491 s on 16 vCPUs (Intel Xeon)."]}